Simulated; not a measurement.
{"formula": "Hf2ON2", "space_group": "P1", "property": "effective masses", "method": {"name": "r²SCAN without spin–orbit coupling or phonons, as the bare bands' conductivity masses, averaged over each edge's carriers at 300 K", "program": "The DFT code and BoltzTraP2 26.3.1", "known_error": "In our tests against HSE06 with spin–orbit coupling, r²SCAN's mean masses were 8% off for the electrons of 12 semiconductors and 13% off for the holes of nine, which were mostly too light."}, "notes": ["A carrier's mass is the harmonic mean over directions.", "The distance to the next band is the least at one k-point, among the states within 0.1 eV of the edge.", "Coordinates of k are in the reciprocal axes of the conventional cell.", "The remaining notes are on the crystal's structure and ground state.", "The gap in r²SCAN is typically 20 to 30% too narrow, by our tests."], "caution": "The crystal's structure or ground state is in some doubt; see the notes after the results.", "values": {"electron_mass_mₑ": 0.7, "electron_masses_by_direction_mₑ": {"at 14° from [10−1]": 0.6, "at 14° from the normal to the ac plane": 0.69, "at 9° from [101]": 0.83}, "electron_density_of_states_mass_mₑ": 0.69, "effective_density_of_conduction_states_at_300_K_per_cm3": 1.4e+19, "conduction_bottom_at": "Γ", "distance_to_the_next_conduction_band_eV": 0.57, "hole_mass_mₑ": 2.0, "hole_masses_by_direction_mₑ": {"at 14° from [011]": 1.3, "at 14° from the normal to the bc plane": 2.2, "at 3° from [01−1]": 3.2}, "hole_density_of_states_mass_mₑ": 3.8, "effective_density_of_valence_states_at_300_K_per_cm3": 1.9e+20, "valence_top_at": "near k = (0.2, 0.27, −0.27)", "distance_to_the_next_valence_band_eV": 0.01}, "structure": {"cell": {"a": 8.679, "b": 8.693, "c": 8.723, "alpha": 109.59, "beta": 109.35, "gamma": 109.24}, "sites": [["Hf", "1a", 0, 0, 0], ["Hf", "1a", 0.0007, 0.4929, 0.5007], ["Hf", "1a", 0.0422, 0.7171, 0.2503], ["Hf", "1a", 0.2204, 0.188, 0.4653], ["Hf", "1a", 0.2504, 0.4767, 0.228], ["Hf", "1a", 0.2499, 0.9562, 0.7151], ["Hf", "1a", 0.2829, 0.7525, 0.9648], ["Hf", "1a", 0.4569, 0.2111, 0.1821], ["Hf", "1a", 0.4928, 0.9332, 0.4318], ["Hf", "1a", 0.4974, 0.4402, 0.9232], ["Hf", "1a", 0.5357, 0.7182, 0.7518], ["Hf", "1a", 0.7124, 0.6801, 0.4741], ["Hf", "1a", 0.7393, 0.9707, 0.2098], ["Hf", "1a", 0.7482, 0.4631, 0.7028], ["Hf", "1a", 0.784, 0.2472, 0.9653], ["Hf", "1a", 0.9621, 0.2234, 0.6799], ["O", "1a", 0.0249, 0.227, 0.942], ["O", "1a", 0.2169, 0.2108, 0.7414], ["O", "1a", 0.4831, 0.4719, 0.176], ["O", "1a", 0.5214, 0.1984, 0.9506], ["O", "1a", 0.7646, 0.9284, 0.452], ["O", "1a", 0.7784, 0.5162, 0.9937], ["O", "1a", 0.9698, 0.9106, 0.193], ["O", "1a", 0.9775, 0.7495, 0.483], ["N", "1a", 0.007, 0.4568, 0.247], ["N", "1a", 0.0215, 0.4979, 0.7625], ["N", "1a", 0.2052, 0.9592, 0.9395], ["N", "1a", 0.2321, 0.6912, 0.1672], ["N", "1a", 0.2574, 0.2376, 0.2597], ["N", "1a", 0.2822, 0.7285, 0.6997], ["N", "1a", 0.2874, 0.9777, 0.4871], ["N", "1a", 0.4754, 0.4303, 0.6729], ["N", "1a", 0.4776, 0.7033, 0.4839], ["N", "1a", 0.5142, 0.6952, 0.9944], ["N", "1a", 0.5246, 0.0161, 0.2318], ["N", "1a", 0.707, 0.1922, 0.6863], ["N", "1a", 0.7158, 0.4254, 0.4412], ["N", "1a", 0.7399, 0.0072, 0.9816], ["N", "1a", 0.7973, 0.7402, 0.7496], ["N", "1a", 0.9897, 0.2338, 0.4456]], "relaxed_in": "r²SCAN", "starting_structure": "a calculated one from the Materials Project"}, "ground_state": {"method": "r²SCAN", "program": "dft", "energy_above_hull_meV_per_atom": 6, "magnetic_order": "none"}, "notes_on_the_results": {"notes": ["The remaining notes are on the crystal's structure and ground state.", "The crystal lies 6 meV per atom above another structure of this formula, one from the Materials Project in space group P1 too but with its atoms arranged differently."]}, "run_times": {"this_property": ["r²SCAN single point with band energies, 6 runs (40 atoms, 3×3×3 k-mesh): from 18 s (bands at 1 k-point) to 8.5 min (bands at 320 k-points) on 16 vCPUs, summing to 17 min.", "BoltzTraP2, band interpolation and Boltzmann transport (40 atoms, 6 bands, 596 irreducible k-points): 10 s on 4 vCPUs (AMD EPYC).", "Together these used 4.5 vCPU-hours."]}}